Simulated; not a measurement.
{"material": "Fd-3m ZrW₂(110) on I-43m Pd₁₆S₇(110)", "family": "joints between two conductors", "design": {"substrate": "Pd16S7", "film": "ZrW2", "fit": 1}, "method": "One abrupt interface between two stoichiometric slabs in vacuum, at 0 K, with the film strained to the substrate. Indices are on the axes of each space group's standard setting. Each crystal was relaxed beforehand in r²SCAN+rVV10 in VASP. The learned potential PET-MAD ranked its faces and endings, and with D3 chose the arrangement, and but for magnetic metals and some other magnets set the film's thinning and inner displacements and each slab's far face, which DFT holds as they are. r²SCAN+rVV10 in our DFT code (PAW, 480 eV, dipole correction) relaxed up to 6 Å on each side of the interface, and the same atoms of each slab alone, for up to three pairs of endings. The values are those of the pair with the highest work of separation less the cost of its two cuts, which is the potential's less what the bare slabs gain in DFT. That pair's bare substrate is then looked up in a table, made once beforehand, of the slabs that this library's calculations relaxed for the same cut of that face. The lowest in the same cell and on the same k-mesh is taken, unless one on another mesh, or in a smaller cell that tiles this one, is clearly lower. Any with more paired anions is passed over. The table's slab is run as it stands, in this cell and on this k-mesh, and here it's 0.11 J/m² lower than the search's own. So the work of separation, the substrate's bare levels and the contact potential are that slab's. The bare film is the search's own, and may not be its lowest.", "check_against_measurements": {"summary": "The works were compared with published values for 30 pairs. The 6 pairs of solid elements, whose values rest on estimated surface energies, were 0.27 J/m² off (root mean square), but the 24 of a metal on a carbide, nitride or boride, mostly measured as liquid drops and then raised by 28% (the median by which the solid metals' calculated surface energies exceed their liquids' measured surface tensions), were 1.3 J/m² too high on average, and their differences hardly beat predicting none (1.15 against 1.26 J/m²). The work functions of 41 faces, nearly all of elements, were 0.31 eV off, and 0.11 eV too low on average. Works between other compounds, and the distance, are unchecked. About a fifth of the library was added after this comparison: most of its magnets, ordered alloys and semimetals, every crystal of over 24 atoms, and those with Pr, Nd or a noble gas.", "properties": {"work of separation": {"bar": "missed, with an error in a change of 1.18 J/m², against a bar of 0.45 and 1.44 for predicting no change", "least_change_taken_as_resolved": "1.45 J/m²"}, "contact potential": {"bar": "missed, with an error in a change of 0.41 eV, against a bar of 0.30 and 0.82 for predicting no change", "least_change_taken_as_resolved": "0.45 eV"}}}, "warnings": ["Nothing tests how far the two crystals would react in time, or whether this interface could be grown. Other faces, endings or oxygen contents can give very different values."], "caution": "Some of these results are doubtful; see the notes after them.", "substrate": {"formula": "Pd16S7", "space_group": "I-43m", "lattice_lengths_A": [8.956, 8.956, 8.956], "face": "(110)", "cells_in_the_ending": 1, "outer_planes_before_relaxing": "Pd₃, PdS at 0.6 Å, Pd₂ at 1.1 Å, S₂ at 1.7 Å", "on_the_relaxed_bare_face": "each element's outermost atom lies at a depth of 0.0 Å for S and 0.6 Å for Pd", "bare_work_function_eV": 5.07}, "film": {"formula": "ZrW2", "space_group": "Fd-3m", "lattice_lengths_A": [7.607, 7.607, 7.607], "face": "(110)", "cells_in_the_ending": 1, "outer_planes_before_relaxing": "W₂, Zr₂W₂ at 1.3 Å, W₂ at 2.7 Å", "on_the_relaxed_bare_face": "each element's outermost atom lies at a depth of 0.0 Å for W and 1.2 Å for Zr", "note": "The lattice lengths are the unstrained crystal's, and the bare levels the strained film's.", "bare_work_function_eV": 3.67}, "fit": "3 cells of ZrW₂(110) on 2 of Pd₁₆S₇(110), with [1-1-2] along [001], in 113.4 Å² and 182 atoms; the film is strained by −3.9% and −3.9% in the plane and +3.0% along its normal", "values": {"work_of_separation_J_per_m2": 4.85, "shortest_distance_across_A": 2.38, "contact_potential_eV": -1.4}, "standard_errors": {"shortest_distance_across_A": 0.01, "contact_potential_eV": 0.24}, "definitions": {"work_of_separation_J_per_m2": "The energy to part the interface into two relaxed slabs, with the film still strained.", "shortest_distance_across_A": "The shortest distance between an atom of the substrate and one of the film.", "contact_potential_eV": "The film's work function less the substrate's, on the bare faces that join.", "standard_errors": "Rough allowances for tied endings or joined cells, a field in a slab, charge in r²SCAN's bands or a semimetal's gap on the k-mesh. They aren't statistical, and leave out the method's own error."}, "search": ["the learned potential PET-MAD, with D3's dispersion, relaxed 64 placings of 6 pairs of endings, and has a work of separation of 5.11 J/m² for this one, against its own bare slabs", "Pd₁₆S₇ ends, before relaxing and in one cell of its face, in Pd₃, PdS at 0.6 Å, Pd₂ at 1.1 Å, S₂ at 1.7 Å", "ZrW₂ ends, before relaxing and in one cell of its face, in W₂, Zr₂W₂ at 1.3 Å, W₂ at 2.7 Å"], "other_endings": ["with ZrW₂ ending in W, Zr₂W₂ at 1.3 Å, W₂ at 2.7 Å (the cut goes through a plane of W₂, and leaves it partly filled, with W), the search's own cells rank 0.03 J/m² behind in the same DFT, and that pair was taken no further", "with Pd₁₆S₇ ending in Pd₄S₃, Pd₃ at 1.5 Å, PdS at 2.1 Å, Pd₂ at 2.6 Å, the search's own cells rank 0.18 J/m² behind in the same DFT, and that pair was taken no further", "another pair of endings ties with the first, in this ranking or in the potential's alone, so its values could have come first"], "bonding": "shortest distance across 2.38 Å (W–S, the film's atom first); contacts within 1.17 times their covalent radii and 0.7 Å of both atoms' shortest: W–S 8.8 per nm² at 2.38–2.96 Å, W–Pd 33.5 per nm² at 2.54–2.91 Å, Zr–S 0.9 per nm² at 2.68 Å, Zr–Pd 13.2 per nm² at 2.78–3.24 Å", "structure": {"cell_A": [[5.171, 7.313, 0.0], [-10.342, 7.313, 0.0], [0.0, 0.0, 38.4]], "symbols": "Pd Pd Pd Pd S S S Pd Pd Pd S Pd Pd Pd S S Pd Pd Pd S Pd Pd Pd Pd Pd Pd Pd S S S Pd Pd Pd S Pd Pd Pd S S Pd Pd Pd S Pd Pd Pd Pd Pd Pd Pd S S S Pd Pd Pd S Pd Pd Pd S S Pd Pd Pd S Pd Pd Pd Pd Pd Pd Pd S S S Pd Pd Pd S Pd Pd Pd S S Pd Pd Pd S Pd Pd Pd Zr Zr W W W W Zr Zr W W W W Zr Zr W W W W Zr Zr W W W W Zr Zr W W W W Zr Zr W W W W Zr Zr W W W W Zr Zr W W W W Zr Zr W W W W Zr Zr W W W W Zr Zr W W W W Zr Zr W W W W Zr Zr W W W W Zr Zr W W W W Zr Zr W W W W", "substrate_atoms": 92, "positions_from_the_learned_potential_A": [[-4.34, 7.4, 7.32], [-1.92, 5.69, 7.31], [1.34, 5.61, 7.15], [-5.51, 10.44, 7.15], [2.66, 3.76, 6.95], [-8.0, 7.3, 7.0], [-0.8, 2.21, 7.0], [0.66, 0.94, 8.48], [-0.4, 3.87, 8.56], [-6.56, 8.22, 8.56], [-5.97, 13.49, 9.04], [-8.14, 10.43, 9.09], [2.19, 5.79, 9.72], [-5.61, 11.31, 9.72], [-5.21, 9.12, 10.19], [-0.01, 5.43, 10.19], [-8.19, 7.62, 10.72], [-0.43, 2.13, 10.72], [-5.6, 14.02, 11.24], [1.77, 2.51, 11.34], [-1.32, 4.56, 11.81], [-5.6, 7.59, 11.81], [3.19, 4.5, 11.91], [0.7, 3.66, 13.39], [-7.14, 9.28, 13.36], [-3.9, 9.14, 13.36], [-0.49, 6.68, 13.33], [-0.01, 0.03, 13.36], [-5.32, 10.97, 13.36], [1.66, 5.89, 13.27], [3.0, 4.7, 14.87], [-5.64, 7.6, 15.02], [-1.47, 4.5, 14.95], [-8.42, 9.98, 15.26], [4.72, 6.7, 15.47], [-0.23, 2.28, 15.95], [-8.28, 7.78, 15.89], [-0.01, 5.15, 16.63], [-5.04, 9.26, 16.54], [-5.53, 11.54, 16.77], [2.08, 5.82, 17.45], [-7.85, 10.52, 17.63], [-5.4, 13.05, 18.55], [-6.7, 8.22, 17.98], [-1.27, 6.32, 18.25], [0.64, 1.29, 18.26], [3.42, 7.4, 7.32], [-4.51, 13.0, 7.31], [-6.42, 5.61, 7.15], [-2.92, 3.13, 7.15], [-5.1, 3.76, 6.95], [-0.24, 7.3, 7.0], [-3.39, 9.52, 7.0], [-1.92, 8.26, 8.48], [-2.99, 11.18, 8.56], [1.2, 8.22, 8.56], [-3.39, 6.18, 9.04], [-0.38, 10.43, 9.09], [-5.57, 5.79, 9.72], [-3.03, 3.99, 9.72], [2.54, 9.12, 10.19], [-2.59, 12.75, 10.19], [-0.43, 7.62, 10.72], [-3.02, 9.45, 10.72], [-3.01, 6.71, 11.24], [-0.81, 9.82, 11.34], [-3.91, 11.88, 11.81], [2.16, 7.59, 11.81], [-4.57, 4.5, 11.91], [-1.76, 10.92, 13.33], [0.61, 9.22, 13.43], [-1.34, 1.85, 13.36], [-8.19, 6.75, 13.33], [-2.68, 7.25, 13.45], [-2.81, 3.61, 13.29], [-6.04, 5.95, 13.4], [-4.97, 4.73, 15.11], [2.12, 7.42, 14.92], [-3.83, 11.94, 14.84], [-0.64, 9.71, 15.39], [-3.1, 6.72, 15.68], [-2.85, 9.48, 15.9], [-0.43, 7.46, 15.92], [-7.93, 5.62, 16.62], [3.21, 8.29, 16.72], [-2.1, 2.99, 18.15], [-5.82, 5.85, 17.59], [-0.01, 10.6, 17.62], [-3.27, 4.62, 16.7], [1.0, 8.21, 18.0], [-2.85, 10.95, 18.17], [-3.75, 7.93, 18.17], [3.16, 4.94, 31.34], [0.53, 6.75, 31.34], [-0.74, 2.19, 31.45], [-5.05, 14.38, 31.45], [3.15, 7.68, 30.17], [0.55, 4.02, 30.16], [0.53, 1.27, 28.73], [-2.02, 3.11, 28.73], [1.85, 5.85, 28.73], [0.98, 8.28, 28.73], [-8.07, 6.46, 27.33], [3.14, 7.68, 27.34], [1.41, 9.81, 25.96], [0.55, 6.76, 25.96], [-0.74, 2.19, 25.96], [-5.05, 14.38, 25.96], [3.14, 7.68, 24.58], [-8.07, 6.46, 24.58], [0.56, 1.29, 23.22], [-5.48, 12.86, 23.21], [1.84, 5.84, 23.18], [0.98, 8.28, 23.19], [-8.02, 6.46, 21.8], [3.12, 7.68, 21.82], [3.11, 4.92, 20.36], [0.58, 6.76, 20.39], [-0.73, 2.22, 20.48], [-4.99, 14.43, 20.59], [3.32, 7.62, 19.03], [-8.18, 6.35, 18.93], [1.44, 9.82, 31.34], [-1.2, 11.63, 31.34], [-2.46, 7.07, 31.45], [-1.6, 4.63, 31.45], [-3.75, 5.24, 30.17], [-1.18, 8.89, 30.16], [-1.19, 6.14, 28.73], [-3.74, 7.98, 28.73], [0.12, 10.72, 28.73], [-5.91, 5.85, 28.73], [0.55, 4.02, 27.33], [-3.75, 5.24, 27.34], [-5.48, 7.37, 25.96], [-1.17, 11.64, 25.96], [-2.47, 7.07, 25.96], [-1.6, 4.63, 25.96], [-3.76, 5.24, 24.58], [0.55, 4.02, 24.58], [-1.17, 6.15, 23.2], [-2.03, 3.11, 23.2], [0.12, 10.72, 23.19], [-5.91, 5.84, 23.19], [0.57, 4.04, 21.76], [-3.78, 5.21, 21.79], [1.39, 9.8, 20.4], [-1.15, 11.64, 20.36], [-2.51, 7.06, 20.53], [-1.61, 4.63, 20.45], [-3.69, 5.2, 18.97], [0.42, 4.12, 18.87], [-5.45, 7.38, 31.34], [-8.09, 9.19, 31.34], [-4.18, 11.94, 31.45], [-3.32, 9.5, 31.45], [-5.47, 10.11, 30.17], [-8.07, 6.45, 30.16], [-2.91, 11.02, 28.73], [-5.46, 12.86, 28.73], [-6.77, 8.28, 28.73], [-7.64, 10.72, 28.73], [-1.17, 8.89, 27.33], [-5.48, 10.11, 27.34], [3.13, 4.93, 25.96], [-8.06, 9.2, 25.96], [-4.19, 11.94, 25.96], [-3.33, 9.5, 25.96], [-5.48, 10.11, 24.58], [-1.17, 8.89, 24.58], [-2.89, 11.02, 23.21], [-3.76, 7.97, 23.22], [-6.78, 8.28, 23.19], [-7.64, 10.73, 23.18], [-1.16, 8.9, 21.79], [-5.51, 10.1, 21.81], [-5.5, 7.33, 20.41], [-8.04, 9.23, 20.39], [-4.19, 11.93, 20.51], [-3.36, 9.5, 20.5], [-5.43, 10.16, 19.04], [-1.3, 8.87, 19.02]], "relaxed_positions_A": [[-4.34, 7.4, 7.32], [-1.92, 5.69, 7.31], [1.34, 5.61, 7.15], [-5.51, 10.44, 7.15], [2.66, 3.76, 6.95], [-8.0, 7.3, 7.0], [-0.8, 2.21, 7.0], [0.66, 0.94, 8.48], [-0.4, 3.87, 8.56], [-6.56, 8.22, 8.56], [-5.97, 13.49, 9.04], [-8.14, 10.43, 9.09], [2.19, 5.79, 9.72], [-5.61, 11.31, 9.72], [-5.21, 9.12, 10.19], [-0.01, 5.43, 10.19], [-8.19, 7.62, 10.72], [-0.43, 2.13, 10.72], [-5.6, 14.02, 11.24], [1.77, 2.51, 11.34], [-1.32, 4.56, 11.81], [-5.6, 7.59, 11.81], [3.19, 4.5, 11.91], [0.73, 3.64, 13.39], [-7.18, 9.29, 13.35], [-3.94, 9.17, 13.36], [-0.47, 6.69, 13.34], [-0.0, 0.02, 13.36], [-5.35, 11.0, 13.35], [1.68, 5.89, 13.28], [3.04, 4.66, 14.82], [-5.63, 7.6, 15.01], [-1.41, 4.54, 14.94], [-8.41, 9.96, 15.31], [4.68, 6.74, 15.47], [-0.24, 2.29, 15.97], [-8.29, 7.73, 15.91], [0.03, 5.13, 16.66], [-5.08, 9.26, 16.55], [-5.54, 11.54, 16.77], [2.08, 5.85, 17.53], [-7.84, 10.56, 17.71], [-5.44, 13.05, 18.57], [-6.76, 8.23, 18.01], [-1.31, 6.29, 18.24], [0.65, 1.31, 18.29], [3.42, 7.4, 7.32], [-4.51, 13.0, 7.31], [-6.42, 5.61, 7.15], [-2.92, 3.13, 7.15], [-5.1, 3.76, 6.95], [-0.24, 7.3, 7.0], [-3.39, 9.52, 7.0], [-1.92, 8.26, 8.48], [-2.99, 11.18, 8.56], [1.2, 8.22, 8.56], [-3.39, 6.18, 9.04], [-0.38, 10.43, 9.09], [-5.57, 5.79, 9.72], [-3.03, 3.99, 9.72], [2.54, 9.12, 10.19], [-2.59, 12.75, 10.19], [-0.43, 7.62, 10.72], [-3.02, 9.45, 10.72], [-3.01, 6.71, 11.24], [-0.81, 9.82, 11.34], [-3.91, 11.88, 11.81], [2.16, 7.59, 11.81], [-4.57, 4.5, 11.91], [-1.75, 10.93, 13.35], [0.6, 9.27, 13.41], [-1.35, 1.84, 13.37], [-8.17, 6.73, 13.34], [-2.66, 7.3, 13.43], [-2.78, 3.62, 13.31], [-6.02, 5.94, 13.41], [-4.89, 4.69, 15.1], [2.09, 7.41, 14.92], [-3.86, 11.93, 14.82], [-0.68, 9.74, 15.36], [-3.08, 6.67, 15.63], [-2.89, 9.48, 15.89], [-0.45, 7.51, 15.94], [-7.9, 5.56, 16.6], [3.13, 8.36, 16.72], [-2.04, 3.04, 18.19], [-5.82, 5.86, 17.7], [-0.12, 10.6, 17.6], [-3.28, 4.62, 16.75], [1.0, 8.27, 18.05], [-2.92, 10.93, 18.19], [-3.73, 7.95, 18.17], [3.16, 4.94, 31.41], [0.53, 6.75, 31.41], [-0.74, 2.18, 31.52], [-5.05, 14.37, 31.52], [3.15, 7.67, 30.24], [0.55, 4.01, 30.23], [0.53, 1.26, 28.8], [-2.02, 3.1, 28.8], [1.85, 5.84, 28.8], [0.98, 8.28, 28.8], [-8.07, 6.45, 27.4], [3.14, 7.67, 27.4], [1.41, 9.8, 26.03], [0.55, 6.75, 26.03], [-0.74, 2.18, 26.03], [-5.05, 14.37, 26.03], [3.14, 7.67, 24.65], [-8.07, 6.45, 24.65], [0.55, 1.28, 23.25], [-5.47, 12.86, 23.25], [1.85, 5.84, 23.23], [0.98, 8.28, 23.23], [-8.03, 6.44, 21.84], [3.13, 7.67, 21.84], [3.12, 4.92, 20.42], [0.58, 6.76, 20.42], [-0.72, 2.22, 20.5], [-4.99, 14.43, 20.6], [3.34, 7.66, 19.01], [-8.22, 6.35, 18.87], [1.44, 9.81, 31.41], [-1.2, 11.62, 31.41], [-2.46, 7.06, 31.52], [-1.6, 4.62, 31.52], [-3.75, 5.23, 30.24], [-1.18, 8.88, 30.23], [-1.19, 6.14, 28.8], [-3.74, 7.98, 28.8], [0.12, 10.71, 28.8], [-5.91, 5.84, 28.8], [0.55, 4.01, 27.4], [-3.75, 5.23, 27.4], [-5.48, 7.36, 26.03], [-1.17, 11.63, 26.03], [-2.47, 7.06, 26.03], [-1.6, 4.62, 26.03], [-3.76, 5.23, 24.65], [0.55, 4.01, 24.65], [-1.18, 6.15, 23.24], [-2.02, 3.1, 23.24], [0.11, 10.71, 23.23], [-5.92, 5.83, 23.23], [0.57, 4.04, 21.81], [-3.79, 5.21, 21.83], [1.42, 9.8, 20.44], [-1.18, 11.62, 20.38], [-2.5, 7.05, 20.54], [-1.61, 4.63, 20.48], [-3.72, 5.21, 19.01], [0.43, 4.12, 18.91], [-5.45, 7.37, 31.41], [-8.09, 9.18, 31.41], [-4.18, 11.93, 31.52], [-3.32, 9.49, 31.52], [-5.47, 10.11, 30.24], [-8.07, 6.45, 30.23], [-2.91, 11.01, 28.8], [-5.46, 12.85, 28.8], [-6.77, 8.28, 28.8], [-7.64, 10.72, 28.8], [-1.17, 8.89, 27.4], [-5.48, 10.11, 27.4], [3.13, 4.93, 26.03], [-8.06, 9.19, 26.03], [-4.19, 11.93, 26.03], [-3.33, 9.5, 26.03], [-5.48, 10.11, 24.65], [-1.17, 8.89, 24.65], [-2.91, 11.01, 23.23], [-3.76, 7.97, 23.25], [-6.78, 8.28, 23.23], [-7.64, 10.72, 23.23], [-1.16, 8.9, 21.82], [-5.51, 10.1, 21.85], [-5.52, 7.33, 20.44], [-8.05, 9.22, 20.45], [-4.19, 11.92, 20.52], [-3.36, 9.47, 20.5], [-5.44, 10.13, 19.04], [-1.3, 8.84, 19.01]], "largest_force_eV_per_A": 0.076}, "notes_on_the_results": {"warnings": ["The joined cell has rearranged, moving an atom of Pd in Pd₁₆S₇ by 2.5 Å, and another search could end elsewhere.", "The crystals have begun to react or mix, and the values include that. These atoms have lost at least half of their shortest bonds to their own crystal, and are bonded to the other: 1 S of Pd₁₆S₇ (from Pd to W) and 1 Pd of Pd₁₆S₇ (from S to W).", "Alone, the slab of Pd₁₆S₇ has rearranged, moving an atom of S by 2.3 Å. Its bare levels are that slab's, and the work is measured against it.", "The method joins the film to the table's slab again only where under 0.5 J/m² of work is left, so this joined cell is the search's own, and may not be the lowest. A lower one would have a higher work, and could have another line-up and dipole.", "The comparison with measurements had each search's own bare slabs and joined cell, so it doesn't test a work that is found this way."]}, "run_times": ["structure search with the learned potential PET-MAD and D3 (182 atoms): 723 s on 16 vCPUs (AMD EPYC).", "r²SCAN+rVV10 relaxation of a slab in our DFT code, 7 runs (90 to 182 atoms): 162 to 2,969 s each on 16 vCPUs (AMD EPYC, Intel Xeon).", "r²SCAN+rVV10 single point of a slab in our DFT code, 3 runs (182 atoms): 370 to 720 s each on 60 vCPUs (AMD EPYC, Intel Xeon).", "r²SCAN+rVV10 single point of a slab in our DFT code, 4 runs (90 to 92 atoms): 165 to 310 s each on 16 vCPUs (Intel Xeon).", "r²SCAN+rVV10 single point of the table's slab in our DFT code (92 atoms): 157 s on 16 vCPUs (AMD EPYC)."]}